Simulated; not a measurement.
{"formula": "C5H8LiNO4", "space_group": "P2_12_12_1", "property": "spin–orbit splittings at the band edges", "method": {"name": "r²SCAN with spin–orbit coupling", "program": "dft", "known_error": "In our tests on 11 semiconductors with no atom heavier than tellurium, r²SCAN's split-off energies were typically 5% under the measured ones (in Carrier and Wei, arXiv:cond-mat/0403409), while its gaps are usually too narrow, and its spin splittings have had only one test against measurement (Sakano et al., arXiv:1205.3005)."}, "notes": ["The bands, and so the gap, were made self-consistent with spin–orbit coupling, with no atom moved.", "Coordinates of k are in the reciprocal axes of the conventional cell.", "The remaining notes are on the crystal's structure and ground state.", "Another structure of this formula may hold other molecules, as an isomer does, and then isn't a form of the same compound.", "The gap in r²SCAN+rVV10 is typically 20 to 30% too narrow, by our tests."], "values": {"r²SCAN_gap_without_the_coupling_eV": 5.16, "r²SCAN_gap_with_the_coupling_eV": 5.16, "valence_top_at": "Γ", "conduction_bottom_at": "near k = (0.38, 0, 0)", "valence_spin_splitting_meV": 0, "valence_spin_splitting_coefficient_α_eV_Å": "under 0.05", "conduction_spin_splitting_meV": 0}, "structure": {"cell": {"a": 5.19, "b": 7.972, "c": 15.326}, "sites": [["Li", "4a", 0.046, 0.2068, 0.1564], ["C", "4a", 0.0679, 0.933, 0.9456], ["C", "4a", 0.068, 0.7539, 0.9092], ["C", "4a", 0.0821, 0.2666, 0.6775], ["C", "4a", 0.1556, 0.5157, 0.5998], ["C", "4a", 0.233, 0.8778, 0.1978], ["O", "4a", 0.0385, 0.8446, 0.2435], ["O", "4a", 0.2126, 0.9785, 0.6692], ["O", "4a", 0.2377, 0.3539, 0.8985], ["O", "4a", 0.2379, 0.3504, 0.0782], ["N", "4a", 0.2213, 0.4242, 0.669], ["H", "4a", 0.0518, 0.7738, 0.7672], ["H", "4a", 0.0321, 0.1686, 0.5466], ["H", "4a", 0.0496, 0.9428, 1.0162], ["H", "4a", 0.0748, 0.4017, 0.8782], ["H", "4a", 0.1473, 0.53, 0.2127], ["H", "4a", 0.2402, 1.004, 0.9267], ["H", "4a", 0.2599, 0.7036, 0.8979], ["H", "4a", 0.2221, 0.3395, 0.9615]], "relaxed_in": "r²SCAN+rVV10", "starting_structure": "a measured one from the Crystallography Open Database"}, "ground_state": {"method": "r²SCAN+rVV10", "program": "dft", "energy_above_hull_meV_per_atom": 94, "magnetic_order": "none"}, "notes_on_the_results": {"notes": ["Without the coupling, neither edge is a threefold level that lies clear of the other bands, so no split-off energy is given.", "Spins at the valence edge: the band's two branches lie within 1 meV of each other. Near Γ they have no splitting that is linear in k, or one with a coefficient under 0.05 eV Å.", "Spins at the conduction edge: the band's two branches lie within 1 meV of each other. The edge lies 0.151 Å⁻¹ from the zone-boundary point k = (0.5, 0, 0), where time reversal makes them meet, and 39 meV lower than the band there. That is more than the splitting, so the edge has been moved by something else, and no linear coefficient describes it.", "The remaining notes are on the crystal's structure and ground state.", "Its volume ends 6% smaller than in the measured structure from which it began. The calculation leaves out thermal and zero-point expansion.", "Another structure of this formula, a measured one (COD 7204677) in space group P1, lies 9 meV per atom below the crystal."]}, "run_times": {"this_property": ["r²SCAN single point, 2 runs (76 atoms): 12 s (16 k-points) and 29 s (64 k-points) on 16 vCPUs (AMD EPYC).", "r²SCAN single point with band energies, 2 runs (76 atoms, 16 k-points): 19 s (bands at 11 k-points) and 31 s (bands at 37 k-points) on 16 vCPUs (AMD EPYC).", "r²SCAN+SOC single point with band energies (76 atoms, 16 k-points, with a search for the band edges over many further k-points): 3.4 min on 16 vCPUs (AMD EPYC).", "Together these used 79 vCPU-minutes."]}}